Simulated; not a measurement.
{"formula": "Sr2Mn(OH)6", "space_group": "P2_1/c", "property": "infrared spectrum", "method": {"name": "r²SCAN+U (U = 1.7 eV on Mn), from the harmonic vibrations at Γ and the Born charges, with those charges from Berry phases, and with the electronic permittivity in HSE06", "program": "dft", "known_error": "In our tests of r²SCAN on 200 measured infrared and Raman lines of 41 crystals, half of the frequencies were within 1.6% and nine in ten within 7%, soft ones worst, but no intensity was compared with a measurement; none of those tests was on a magnet."}, "notes": ["In our tests HSE06's electronic permittivity was 5% below the measured one in MnO, and 7 to 25% below PBEsol+U's in four oxides.", "By symmetry, the optical modes are 21Ag + 21Bg, seen in Raman spectra alone; and 23Au + 22Bu, seen in infrared spectra alone.", "Only a few kinds of bond are examined in naming a mode's motion, so it may also stretch others.", "The lines are at their harmonic, transverse frequencies. Stability away from Γ wasn't calculated. Intensities are areas, averaged over directions and for a mole of the formula as it's written. A relative one has the largest as 100, and is null where symmetry forbids the line. Brackets give the direction of the field that is absorbed. Only the main shares of the kinetic energy are given.", "Harmonic stretches of bonds to H lie several per cent above the real ones.", "The remaining notes are on the crystal's structure and ground state.", "In our tests on oxides of divalent Mn or Ni, the gap in r²SCAN with a U was mostly too narrow, by up to 1.8 eV.", "r²SCAN+U can choose the wrong magnetic order, or give one to a crystal that really has none."], "caution": "Some of these results are doubtful; see the notes after them.", "structure": {"cell": {"a": 5.802, "b": 6.238, "c": 9.996, "beta": 125}, "sites": [["Sr", "4e", 0.2799, 0.0744, 0.747], ["Mn", "2a", 0, 0, 0], ["O", "4e", 0.1428, 0.0354, 0.2546], ["O", "4e", 0.229, 0.711, 0.0532], ["O", "4e", 0.3812, 0.2081, 0.0577], ["H", "4e", 0.2947, 0.5673, 0.8146], ["H", "4e", 0.309, 0.6996, 0.9914], ["H", "4e", 0.287, 0.1856, 0.4713]], "relaxed_in": "r²SCAN+U (U = 1.7 eV on Mn)", "starting_structure": "a measured one from the Crystallography Open Database"}, "values": {"infrared_active_lines": 45, "strongest_line_cm-1": 3723, "its_intensity_km_per_mol": 652, "total_intensity_km_per_mol": 7214, "highest_polar_longitudinal_frequency_cm-1": 3734, "lines": [{"frequency_cm-1": 83, "symmetry": "Au (∥ b)", "relative_intensity": 0, "raman_active": false, "kinetic_energy": "Sr 74%, O 22%"}, {"frequency_cm-1": 86, "symmetry": "Ag", "relative_intensity": null, "raman_active": true, "kinetic_energy": "Sr 87%"}, {"frequency_cm-1": 91, "symmetry": "Bg", "relative_intensity": null, "raman_active": true, "kinetic_energy": "Sr 82%, O 17%"}, {"frequency_cm-1": 96, "symmetry": "Bu (⊥ b)", "relative_intensity": 10, "raman_active": false, "kinetic_energy": "Sr 48%, Mn 31%, O 20%"}, {"frequency_cm-1": 98, "symmetry": "Au (∥ b)", "relative_intensity": 0, "raman_active": false, "kinetic_energy": "Sr 47%, Mn 43%"}, {"frequency_cm-1": 111, "symmetry": "Ag", "relative_intensity": null, "raman_active": true, "kinetic_energy": "Sr 84%, O 16%"}, {"frequency_cm-1": 113, "symmetry": "Bg", "relative_intensity": null, "raman_active": true, "kinetic_energy": "Sr 70%, O 29%"}, {"frequency_cm-1": 114, "symmetry": "Bu (⊥ b)", "relative_intensity": 80, "raman_active": false, "kinetic_energy": "O 61%, Sr 29%", "motion": "shifts OH groups"}, {"frequency_cm-1": 116, "symmetry": "Ag", "relative_intensity": null, "raman_active": true, "kinetic_energy": "Sr 92%"}, {"frequency_cm-1": 122, "symmetry": "Au (∥ b)", "relative_intensity": 0, "raman_active": false, "kinetic_energy": "Mn 50%, O 26%, Sr 22%"}, {"frequency_cm-1": 134, "symmetry": "Bu (⊥ b)", "relative_intensity": 9, "raman_active": false, "kinetic_energy": "Mn 49%, Sr 26%, O 23%"}, {"frequency_cm-1": 135, "symmetry": "Bg", "relative_intensity": null, "raman_active": true, "kinetic_energy": "Sr 91%"}, {"frequency_cm-1": 147, "symmetry": "Au (∥ b)", "relative_intensity": 2, "raman_active": false, "kinetic_energy": "O 40%, Sr 30%, Mn 29%"}, {"frequency_cm-1": 158, "symmetry": "Bu (⊥ b)", "relative_intensity": 7, "raman_active": false, "kinetic_energy": "Sr 38%, Mn 37%, O 23%"}, {"frequency_cm-1": 169, "symmetry": "Au (∥ b)", "relative_intensity": 22, "raman_active": false, "kinetic_energy": "Mn 35%, O 34%, Sr 30%"}, {"frequency_cm-1": 172, "symmetry": "Ag", "relative_intensity": null, "raman_active": true, "kinetic_energy": "O 92%", "motion": "shifts OH groups"}, {"frequency_cm-1": 183, "symmetry": "Bu (⊥ b)", "relative_intensity": 42, "raman_active": false, "kinetic_energy": "Mn 40%, O 38%, Sr 21%"}, {"frequency_cm-1": 183, "symmetry": "Bg", "relative_intensity": null, "raman_active": true, "kinetic_energy": "O 78%, Sr 20%", "motion": "shifts OH groups"}, {"frequency_cm-1": 191, "symmetry": "Au (∥ b)", "relative_intensity": 2, "raman_active": false, "kinetic_energy": "O 44%, Mn 37%, Sr 18%"}, {"frequency_cm-1": 193, "symmetry": "Ag", "relative_intensity": null, "raman_active": true, "kinetic_energy": "O 92%", "motion": "shifts OH groups"}, {"frequency_cm-1": 196, "symmetry": "Bg", "relative_intensity": null, "raman_active": true, "kinetic_energy": "O 95%", "motion": "shifts OH groups"}, {"frequency_cm-1": 200, "symmetry": "Bg", "relative_intensity": null, "raman_active": true, "kinetic_energy": "O 95%", "motion": "shifts OH groups"}, {"frequency_cm-1": 201, "symmetry": "Au (∥ b)", "relative_intensity": 33, "raman_active": false, "kinetic_energy": "O 89%", "motion": "shifts OH groups"}, {"frequency_cm-1": 210, "symmetry": "Bu (⊥ b)", "relative_intensity": 10, "raman_active": false, "kinetic_energy": "O 83%", "motion": "shifts OH groups"}, {"frequency_cm-1": 219, "symmetry": "Ag", "relative_intensity": null, "raman_active": true, "kinetic_energy": "O 85%", "motion": "shifts OH groups"}, {"frequency_cm-1": 224, "symmetry": "Bu (⊥ b)", "relative_intensity": 17, "raman_active": false, "kinetic_energy": "O 82%", "motion": "shifts OH groups"}, {"frequency_cm-1": 226, "symmetry": "Ag", "relative_intensity": null, "raman_active": true, "kinetic_energy": "O 95%", "motion": "shifts OH groups"}, {"frequency_cm-1": 227, "symmetry": "Au (∥ b)", "relative_intensity": 0, "raman_active": false, "kinetic_energy": "O 82%", "motion": "shifts OH groups"}, {"frequency_cm-1": 230, "symmetry": "Bg", "relative_intensity": null, "raman_active": true, "kinetic_energy": "O 81%", "motion": "shifts OH groups"}, {"frequency_cm-1": 233, "symmetry": "Ag", "relative_intensity": null, "raman_active": true, "kinetic_energy": "O 94%", "motion": "shifts OH groups"}, {"frequency_cm-1": 245, "symmetry": "Bu (⊥ b)", "relative_intensity": 22, "raman_active": false, "kinetic_energy": "O 74%", "motion": "shifts OH groups"}, {"frequency_cm-1": 247, "symmetry": "Au (∥ b)", "relative_intensity": 0, "raman_active": false, "kinetic_energy": "O 86%", "motion": "shifts OH groups"}, {"frequency_cm-1": 264, "symmetry": "Au (∥ b)", "relative_intensity": 48, "raman_active": false, "kinetic_energy": "O 70%, Mn 25%", "motion": "shifts OH groups"}, {"frequency_cm-1": 264, "symmetry": "Bg", "relative_intensity": null, "raman_active": true, "kinetic_energy": "O 92%", "motion": "shifts OH groups"}, {"frequency_cm-1": 265, "symmetry": "Bu (⊥ b)", "relative_intensity": 54, "raman_active": false, "kinetic_energy": "O 67%, Mn 21%", "motion": "shifts OH groups"}, {"frequency_cm-1": 270, "symmetry": "Ag", "relative_intensity": null, "raman_active": true, "kinetic_energy": "O 86%", "motion": "shifts OH groups"}, {"frequency_cm-1": 289, "symmetry": "Bu (⊥ b)", "relative_intensity": 14, "raman_active": false, "kinetic_energy": "O 84%", "motion": "shifts OH groups"}, {"frequency_cm-1": 293, "symmetry": "Au (∥ b)", "relative_intensity": 5, "raman_active": false, "kinetic_energy": "O 82%", "motion": "shifts OH groups"}, {"frequency_cm-1": 300, "symmetry": "Ag", "relative_intensity": null, "raman_active": true, "kinetic_energy": "O 91%", "motion": "shifts OH groups"}, {"frequency_cm-1": 311, "symmetry": "Ag", "relative_intensity": null, "raman_active": true, "kinetic_energy": "O 94%", "motion": "shifts OH groups"}, {"frequency_cm-1": 312, "symmetry": "Au (∥ b)", "relative_intensity": 0, "raman_active": false, "kinetic_energy": "O 92%", "motion": "shifts OH groups"}, {"frequency_cm-1": 322, "symmetry": "Bg", "relative_intensity": null, "raman_active": true, "kinetic_energy": "O 89%", "motion": "shifts OH groups"}, {"frequency_cm-1": 330, "symmetry": "Bg", "relative_intensity": null, "raman_active": true, "kinetic_energy": "O 90%", "motion": "shifts OH groups"}, {"frequency_cm-1": 335, "symmetry": "Au (∥ b)", "relative_intensity": 3, "raman_active": false, "kinetic_energy": "O 77%, Mn 16%", "motion": "shifts OH groups"}, {"frequency_cm-1": 339, "symmetry": "Bu (⊥ b)", "relative_intensity": 1, "raman_active": false, "kinetic_energy": "O 80%", "motion": "shifts OH groups"}, {"frequency_cm-1": 354, "symmetry": "Bu (⊥ b)", "relative_intensity": 14, "raman_active": false, "kinetic_energy": "O 88%", "motion": "shifts OH groups"}, {"frequency_cm-1": 359, "symmetry": "Bg", "relative_intensity": null, "raman_active": true, "kinetic_energy": "O 89%", "motion": "shifts OH groups"}, {"frequency_cm-1": 406, "symmetry": "Bu (⊥ b)", "relative_intensity": 10, "raman_active": false, "kinetic_energy": "O 80%, Mn 17%", "motion": "shifts OH groups"}, {"frequency_cm-1": 408, "symmetry": "Au (∥ b)", "relative_intensity": 30, "raman_active": false, "kinetic_energy": "O 76%, Mn 21%", "motion": "shifts OH groups"}, {"frequency_cm-1": 415, "symmetry": "Bg", "relative_intensity": null, "raman_active": true, "kinetic_energy": "O 93%", "motion": "shifts OH groups"}, {"frequency_cm-1": 416, "symmetry": "Ag", "relative_intensity": null, "raman_active": true, "kinetic_energy": "O 97%", "motion": "shifts OH groups"}, {"frequency_cm-1": 593, "symmetry": "Ag", "relative_intensity": null, "raman_active": true, "kinetic_energy": "H 97%", "motion": "turns OH groups"}, {"frequency_cm-1": 598, "symmetry": "Bg", "relative_intensity": null, "raman_active": true, "kinetic_energy": "H 94%", "motion": "turns OH groups"}, {"frequency_cm-1": 628, "symmetry": "Bg", "relative_intensity": null, "raman_active": true, "kinetic_energy": "H 94%", "motion": "turns OH groups"}, {"frequency_cm-1": 646, "symmetry": "Au (∥ b)", "relative_intensity": 43, "raman_active": false, "kinetic_energy": "H 93%", "motion": "turns OH groups"}, {"frequency_cm-1": 646, "symmetry": "Ag", "relative_intensity": null, "raman_active": true, "kinetic_energy": "H 92%", "motion": "turns OH groups"}, {"frequency_cm-1": 655, "symmetry": "Bu (⊥ b)", "relative_intensity": 9, "raman_active": false, "kinetic_energy": "H 97%", "motion": "turns OH groups"}, {"frequency_cm-1": 656, "symmetry": "Bu (⊥ b)", "relative_intensity": 12, "raman_active": false, "kinetic_energy": "H 92%", "motion": "turns OH groups"}, {"frequency_cm-1": 666, "symmetry": "Au (∥ b)", "relative_intensity": 2, "raman_active": false, "kinetic_energy": "H 95%", "motion": "turns OH groups"}, {"frequency_cm-1": 675, "symmetry": "Ag", "relative_intensity": null, "raman_active": true, "kinetic_energy": "H 93%", "motion": "turns OH groups"}, {"frequency_cm-1": 696, "symmetry": "Bg", "relative_intensity": null, "raman_active": true, "kinetic_energy": "H 92%", "motion": "turns OH groups"}, {"frequency_cm-1": 708, "symmetry": "Bu (⊥ b)", "relative_intensity": 67, "raman_active": false, "kinetic_energy": "H 95%", "motion": "turns OH groups"}, {"frequency_cm-1": 717, "symmetry": "Au (∥ b)", "relative_intensity": 26, "raman_active": false, "kinetic_energy": "H 94%", "motion": "turns OH groups"}, {"frequency_cm-1": 787, "symmetry": "Au (∥ b)", "relative_intensity": 8, "raman_active": false, "kinetic_energy": "H 97%", "motion": "turns OH groups"}, {"frequency_cm-1": 801, "symmetry": "Bu (⊥ b)", "relative_intensity": 14, "raman_active": false, "kinetic_energy": "H 96%", "motion": "turns OH groups"}, {"frequency_cm-1": 814, "symmetry": "Ag", "relative_intensity": null, "raman_active": true, "kinetic_energy": "H 97%", "motion": "turns OH groups"}, {"frequency_cm-1": 818, "symmetry": "Bg", "relative_intensity": null, "raman_active": true, "kinetic_energy": "H 97%", "motion": "turns OH groups"}, {"frequency_cm-1": 846, "symmetry": "Bu (⊥ b)", "relative_intensity": 47, "raman_active": false, "kinetic_energy": "H 96%", "motion": "turns OH groups"}, {"frequency_cm-1": 861, "symmetry": "Au (∥ b)", "relative_intensity": 5, "raman_active": false, "kinetic_energy": "H 96%", "motion": "turns OH groups"}, {"frequency_cm-1": 891, "symmetry": "Bg", "relative_intensity": null, "raman_active": true, "kinetic_energy": "H 97%", "motion": "turns OH groups"}, {"frequency_cm-1": 900, "symmetry": "Ag", "relative_intensity": null, "raman_active": true, "kinetic_energy": "H 97%", "motion": "turns OH groups"}, {"frequency_cm-1": 917, "symmetry": "Bu (⊥ b)", "relative_intensity": 44, "raman_active": false, "kinetic_energy": "H 98%", "motion": "turns OH groups"}, {"frequency_cm-1": 945, "symmetry": "Au (∥ b)", "relative_intensity": 0, "raman_active": false, "kinetic_energy": "H 97%", "motion": "turns OH groups"}, {"frequency_cm-1": 953, "symmetry": "Ag", "relative_intensity": null, "raman_active": true, "kinetic_energy": "H 99%", "motion": "turns OH groups"}, {"frequency_cm-1": 971, "symmetry": "Bg", "relative_intensity": null, "raman_active": true, "kinetic_energy": "H 98%", "motion": "turns OH groups"}, {"frequency_cm-1": 3594, "symmetry": "Ag", "relative_intensity": null, "raman_active": true, "kinetic_energy": "H 94%", "motion": "stretches O–H"}, {"frequency_cm-1": 3594, "symmetry": "Bg", "relative_intensity": null, "raman_active": true, "kinetic_energy": "H 94%", "motion": "stretches O–H"}, {"frequency_cm-1": 3611, "symmetry": "Bu (⊥ b)", "relative_intensity": 92, "raman_active": false, "kinetic_energy": "H 94%", "motion": "stretches O–H"}, {"frequency_cm-1": 3612, "symmetry": "Au (∥ b)", "relative_intensity": 80, "raman_active": false, "kinetic_energy": "H 94%", "motion": "stretches O–H"}, {"frequency_cm-1": 3622, "symmetry": "Bu (⊥ b)", "relative_intensity": 78, "raman_active": false, "kinetic_energy": "H 94%", "motion": "stretches O–H"}, {"frequency_cm-1": 3624, "symmetry": "Au (∥ b)", "relative_intensity": 40, "raman_active": false, "kinetic_energy": "H 94%", "motion": "stretches O–H"}, {"frequency_cm-1": 3631, "symmetry": "Ag", "relative_intensity": null, "raman_active": true, "kinetic_energy": "H 94%", "motion": "stretches O–H"}, {"frequency_cm-1": 3640, "symmetry": "Bg", "relative_intensity": null, "raman_active": true, "kinetic_energy": "H 94%", "motion": "stretches O–H"}, {"frequency_cm-1": 3721, "symmetry": "Ag", "relative_intensity": null, "raman_active": true, "kinetic_energy": "H 94%", "motion": "stretches O–H"}, {"frequency_cm-1": 3722, "symmetry": "Bg", "relative_intensity": null, "raman_active": true, "kinetic_energy": "H 94%", "motion": "stretches O–H"}, {"frequency_cm-1": 3723, "symmetry": "Bu (⊥ b)", "relative_intensity": 100, "raman_active": false, "kinetic_energy": "H 94%", "motion": "stretches O–H"}, {"frequency_cm-1": 3724, "symmetry": "Au (∥ b)", "relative_intensity": 2, "raman_active": false, "kinetic_energy": "H 94%", "motion": "stretches O–H"}]}, "ground_state": {"method": "r²SCAN+U", "program": "dft", "energy_above_hull_meV_per_atom": 0, "magnetic_order": "antiferromagnetic"}, "notes_on_the_results": {"notes": ["The second strongest line, at 3611 cm⁻¹, is 92% as strong as the strongest, so a small error could make them change places.", "The Born charges, as means over directions and each element's atoms, are 2.44 for Sr, 2.24 for Mn, −1.62 for O and 0.43 for H."]}, "run_times": {"this_property": ["r²SCAN+U finite-difference Γ-point phonons with their ground state (30 atoms, 60 k-points, spin-polarised): 3.5 min on one H100 GPU.", "r²SCAN+U single point with Berry-phase polarisation, 46 runs (30 atoms, 100 k-points, spin-polarised): 2.3 to 16 min each on 4 vCPUs, summing to 4.4 h.", "HSE06 single point (30 atoms, 18 k-points, spin-polarised): 24 s on 16 vCPUs (AMD EPYC).", "HSE06 DFPT permittivity and Born charges with their ground state (30 atoms, 18 k-points, spin-polarised): 6.5 min on 32 vCPUs (AMD EPYC).", "Together these used 21 vCPU-hours and 3.5 min of an H100."]}}